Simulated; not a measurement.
{"formula": "La4Ag", "space_group": "I4/mmm", "property": "Bader charges", "method": {"name": "r²SCAN, with Bader's analysis of the density", "program": "our DFT code", "known_error": "In our tests on over 100 crystals, our DFT code's and VASP's mean charges of an element differed by 0.01 e in the median, and by about 0.3 e at most, in perchlorates, where our DFT code's match a calculation with all the electrons."}, "notes": ["Sites are numbered by element in the order of the structure's list, and are given only where an element's atoms differ by 0.05 e or more.", "A Bader charge is not an oxidation state: in a salt it's usually smaller, and in an alloy it also counts how the atoms share the space.", "Our own script averages the atoms' charges, and gives any maximum of the density on a bond between two like atoms of a non-metal or metalloid to those atoms.", "Electrons between the atoms, as in an electride, count as an atom's unless the density has a maximum there.", "The remaining notes are on the crystal's structure and ground state.", "r²SCAN can give a metal moments that are too large, or that the real one lacks, and can choose the wrong order."], "values": {"mean_charges_e": {"La": 0.35, "Ag": -1.39}, "charges_of_unlike_sites_e": {"La1": 0.03, "La2": 0.67}, "mean_basin_volumes_Å3": {"La": 34.9, "Ag": 32.2}}, "structure": {"cell": {"a": 3.82, "c": 23.528}, "sites": [["La", "4e", 0, 0, 0.1947], ["La", "4e", 0, 0, 0.419], ["Ag", "2a", 0, 0, 0]], "relaxed_in": "r²SCAN", "starting_structure": "a calculated one from the Alexandria database"}, "ground_state": {"method": "r²SCAN", "program": "our DFT code", "energy_above_hull_meV_per_atom": 0, "magnetic_order": "ferromagnetic"}, "run_times": {"this_property": ["Our DFT code, r²SCAN single point with Bader charges (5 atoms, 675 k-points, spin-polarised): 66 s on 4 vCPUs (AMD EPYC)."]}}